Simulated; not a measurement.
{"formula": "Rb2U3OsO12", "space_group": "C2/m", "property": "magnetic ground state among collinear orders", "method": {"name": "r²SCAN", "program": "dft", "known_error": "On compounds of Ce, Yb and the actinides in our tests, it told rightly whether a magnet has a net moment or is an antiferromagnet in 29 of 41, and gave moments to 30 of 43 that have no magnetic order. Its competing phases and elements may have used any of our builds. Put on one zero, their energies agreed within 0.13 meV per atom in nine of ten, but about one magnetic run in fifty ended in another state."}, "notes": ["The moments are spins alone, and a site's is that within a sphere whose radius is about 0.4 of its atom's shortest bond. That holds only a third to three quarters of a 4d or 5d ion's spin.", "A label such as U2 counts that element's sites, in the structure's order.", "The values with spin–orbit coupling rest on a further run, with no atom moved and the spins started along c. All the others leave it out. A small change in an actinide's spin doesn't show that the coupling matters little.", "A partly filled 5f shell has several states in r²SCAN, and a calculation can end in one that is up to 0.1 eV per atom above the lowest, with another gap and another ranking of the magnetic orders. An order of the 5f electrons can distort a crystal far more here than it really does: in our tests it strained a cubic one by 3.5%.", "The moments on uranium are the spins alone, without the orbital moment, which opposes the spin and is usually as large or larger. The real moments on uranium, and their order, may be quite different, or they may vanish.", "r²SCAN puts the filled 5f levels of uranium too high and the empty ones too low, so the real gap may be much wider than r²SCAN's, as it was by 1.5 to 2 eV in our tests of three dioxides.", "The ground state's band edges weren't searched for again with spin–orbit coupling, so its gap with that may be too wide. The ground state's two gaps alone don't show whether spin–orbit coupling has inverted the bands.", "With spin–orbit coupling a gap in r²SCAN is usually too narrow, unless the bands are inverted, so it needn't be nearer the real one than the gap without.", "The magnetic orders were compared without spin–orbit coupling, which is strong on Os, and can change which is lowest."], "caution": "Some of these results are doubtful; see the notes after them.", "structure": {"cell": {"a": 13.035, "b": 7.901, "c": 7.551, "beta": 123.11}, "sites": [["Rb", "4i", 0.3491, 0, 0.0873], ["U", "2a", 0, 0, 0], ["U", "4f", 0.25, 0.25, 0.5], ["Os", "2c", 0, 0, 0.5], ["O", "4i", 0.0624, 0, 0.7988], ["O", "4i", 0.3186, 0, 0.5601], ["O", "8j", 0.1179, 0.1747, 0.5554], ["O", "8j", 0.1353, 0.1961, 0.1834]], "relaxed_in": "r²SCAN", "starting_structure": "a calculated one from the Alexandria database"}, "values": {"magnetic_order": "antiferromagnetic", "kind_of_order_is_decided_in_this_method": true, "net_moment_μB_per_formula_unit": 0.0, "site_moments_μB": {"U2": [0.1, -0.1, 0.0], "U1": [0.92, -0.92], "Os": [1.25, -1.25], "O1": [0.06, -0.06], "O3": [0.07, -0.07]}, "with_spin_orbit": {"sizes_of_spin_moments_μB": {"U": {"from": 0.0, "to": 0.82}, "Os": 1.2}}, "without_it_on_the_same_k_points": {"sizes_of_spin_moments_μB": {"U": {"from": 0.0, "to": 0.92}, "Os": 1.25}}, "list_of_orders": [{"order": "the ground state's order (spins opposed in none of the Os–U1 pairs at 3.78 Å and half at 6.74 Å)", "energy_meV_per_magnetic_atom": -2.3}, {"order": "spins opposed in none of the Os–U1 pairs at 3.78 Å and all at 6.74 Å", "energy_meV_per_magnetic_atom": -1.5}, {"order": "parallel spins", "energy_meV_per_magnetic_atom": 0}, {"order": "spins opposed in all of the Os–U1 pairs at 3.78 Å and none at 6.74 Å", "energy_meV_per_magnetic_atom": 15.1}]}, "ground_state": {"method": "r²SCAN", "program": "dft", "energy_above_hull_meV_per_atom": 38}, "notes_on_the_results": {"notes": ["By their coarse meshes of k-points, the list's energies can be several meV off.", "The crystal's relaxation began in space group R-3m with 18 atoms in the primitive cell, and didn't keep that symmetry.", "Spins are parallel out to 3.78 Å, and opposed in half of the Os–U1 pairs at 6.74 Å and in none of the Os–Os pairs at 7.55 Å. The spins form alternating (1 −1 0) layers, 6.4 Å apart. The pairs that O bridges at over 140° are Os–O–U at 3.78 Å (140°), all parallel.", "This is the lowest state found from 12 collinear starts. The list's distances and energies, per magnetic atom, are from rougher runs with fewer k-points, on one structure close to the final one. With the two compared states relaxed and with the full k-points, this state lies 2.3 meV per magnetic atom below parallel spins. The list leaves out further states, from +17.1 up. The atoms that count as magnetic here are 1/3 of the U and all of the Os.", "The starting structure's symmetry leaves electrons in a partly filled degenerate level, so strains that split it were tried too, and led to this state. Parallel spins weren't found with the same distortion, so the small difference between the two may hold more than a coupling of the spins."]}}